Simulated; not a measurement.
{"material": "amorphous SiO₂/largely crystalline HfO₂ with an oxide layer of 75% Gd and 25% Li", "family": "dipole layers between amorphous silica and largely crystalline hafnia", "design": {"dopant": "Gd", "codopant": "Li", "share": 25}, "added_cations_1e14_per_cm2": {"Gd": 5.44, "Li": 1.81}, "method": "Learned potentials made this structure. NEP89 quenched the two films, and PET-MAD relaxed them, and then, with every mass set to 25 u, melted the middle of the stack at 5000 K, held it at 3200 K for 4.5 ps, cooled it to 1400 K in 9 ps and then to 100 K, and relaxed it. r²SCAN in VASP at 420 eV (PAW, Γ point, dipole correction) then relaxed it for up to 12 steps, towards 0.12 eV/Å. Atoms tagged 0 stayed where the potentials put them, and those tagged 2 moved as one body. A threshold shift is the vacuum step of a blank, which is the same stack with a layer of HfO₂, less this stack's. The learned potential is poor for open 4f shells, so it melted Y in place of Gd, and only the DFT relaxation tells the two apart. There Gd is trivalent, with its 4f electrons held in the core, so their levels are left out of the gap. Our DFT code has no PAW file of Eu, Gd or Yb with 4f in the core, so VASP calculated these cells. The undoped ones are our DFT code's.", "check_against_measurements": "This method missed its check: for six elements, differences between mean shifts were 0.32 V off, where 0.25 was allowed and predicting no change gives 0.44. That supports a large change's direction, and not its size. The other quantities are unchecked. Measured with Gd alone, in other stacks: about −0.35 V from a cap of unknown dose, though +0.11 V without the gate's silicon overlayer (Caraveo-Frescas et al., Applied Physics Letters, 2012). No measured shift was compared for Li.", "limits": "There is no silicon channel, gate metal or fixed charge, and the layer was put at the interface by hand. The potentials have no explicit long-range electrostatics. PET-MAD's energies favour large dipoles more than r²SCAN's do, so it probably exaggerates differences between layers. The slab's free faces can set its gap. The melt's height is fixed by an assumed volume for each oxide, which the added thickness mostly repeats.", "note": "This is one small glass. Its step scatters from glass to glass by 0.6 to 1.2 V, depending on the layer, so only the mean of many is a prediction. A state's shares are of its weight inside VASP's PAW spheres, and another division would give other shares.", "zero_of_the_shifts": "The blank only adds HfO₂ to HfO₂, which should shift nothing, yet its vacuum step lies 0.26 ± 0.05 V from that of the stack with no layer, for an unknown cause. So the zero of these shifts is unsure by about that much, and those from the blank were mostly more negative than the measured ones.", "threshold_shift_of_all_cells_V": {"mean": -0.629, "standard_error": 0.085, "cells": 126, "mean_from_the_stack_with_no_layer": -0.366}, "r2SCAN": {"vacuum_step_hafnia_less_silica_eV": 0.126, "slab_gap_eV": 3.581, "highest_filled_state_shares": {"Si": 0.0, "O": 0.94, "Hf": 0.06, "Li": 0.0, "Gd": 0.0}, "lowest_empty_state_shares": {"Si": 0.02, "O": 0.21, "Hf": 0.6, "Li": 0.0, "Gd": 0.16}, "threshold_shift_V": -1.742, "largest_force_left_eV_per_angstrom": 0.935, "dopants": {"Gd": {"effective_coordination_number": 5.44, "oxygen_bond_angstrom": 2.29, "share_of_its_oxygens_on_Si": 0.59, "share_of_its_oxygens_on_Hf": 0.63}, "Li": {"effective_coordination_number": 2.62, "oxygen_bond_angstrom": 1.896, "share_of_its_oxygens_on_Si": 1.0, "share_of_its_oxygens_on_Hf": 0.0}}, "Si_O_Si_bridges": 40, "oxygens_on_one_Si": 16, "O_O_bonds": 0}, "structure_from_the_learned_potentials": {"cell_angstrom": [10.5, 10.5, 29.0], "elements": "Si O Si O O O O O O Si O O O O Si Si O Si O Si O O O O Si O Si Si O O Si O O Si Si Si O O O Si O Si O O O Si Si Si Si O O O O O O O O O O O Si Si O O Si O O Si O O O O Hf O O O O O O O O O O O Hf Hf Hf O Hf O O O O O Hf Hf O O Hf O Hf O O O Hf O O O O Hf Hf O O Hf O O O O Hf Hf O O Hf Hf O O Hf O O Hf O O O Hf Hf O O O Hf O Hf O Hf O O O Li O O Gd O Gd O Gd Gd Gd O Gd O O Li O", "tags": "111010101100101011100001100001100000100110101101111001101110001000011100111121222112111212221112212122221211222122212111211211122111122112212222111111111111111111", "positions_angstrom": [[6.328, 8.585, 14.984], [9.669, 2.829, 12.692], [2.39, 1.277, 13.794], [9.895, 1.526, 6.326], [2.927, 4.343, 12.248], [2.95, 8.216, 5.604], [2.036, 2.507, 14.805], [3.954, 6.67, 9.028], [8.718, 4.674, 14.812], [9.776, 3.545, 14.208], [7.539, 0.433, 5.557], [5.524, 9.154, 5.529], [10.473, 6.4, 11.901], [8.316, 4.594, 7.969], [7.568, 10.388, 11.767], [4.426, 3.384, 8.852], [2.011, 2.498, 10.554], [6.985, 5.243, 8.728], [7.008, 2.981, 15.751], [0.412, 2.685, 6.869], [1.203, 8.597, 7.515], [1.874, 0.763, 8.493], [1.94, 2.366, 6.452], [6.416, 6.733, 8.234], [5.612, 8.263, 11.622], [10.326, 4.081, 6.304], [7.068, 9.426, 5.999], [8.041, 10.284, 8.598], [0.317, 2.795, 8.498], [5.504, 8.547, 9.999], [10.154, 1.319, 12.178], [9.375, 7.399, 7.549], [2.1, 6.208, 7.098], [9.219, 7.242, 5.932], [4.06, 9.236, 6.258], [2.875, 1.327, 7.303], [3.534, 1.906, 12.701], [3.12, 4.274, 8.523], [8.546, 5.795, 5.607], [6.623, 5.43, 11.872], [7.753, 7.827, 15.184], [1.636, 7.568, 6.325], [7.011, 8.896, 12.215], [5.764, 4.244, 8.498], [7.306, 5.218, 10.318], [3.245, 2.984, 11.448], [8.265, 1.59, 6.434], [5.145, 7.711, 8.669], [0.9, 7.112, 10.816], [4.496, 3.025, 10.435], [7.748, 10.235, 10.154], [0.289, 7.352, 5.399], [3.415, 0.221, 6.259], [5.987, 4.139, 12.551], [2.004, 8.033, 11.536], [9.588, 9.929, 8.263], [4.333, 9.03, 12.182], [7.946, 5.947, 12.575], [9.034, 0.179, 12.48], [7.849, 1.303, 8.013], [10.303, 8.498, 8.312], [2.657, 5.803, 8.573], [1.546, 6.031, 9.733], [7.112, 9.356, 7.631], [8.732, 4.411, 6.425], [4.313, 8.902, 7.81], [8.168, 8.371, 5.398], [1.012, 1.765, 9.522], [10.394, 1.201, 10.556], [10.479, 8.078, 9.849], [4.19, 2.051, 7.949], [7.878, 3.098, 5.933], [2.577, 4.453, 14.169], [6.178, 7.514, 18.852], [2.714, 5.785, 17.366], [7.751, 0.642, 19.883], [0.859, 4.16, 23.602], [6.052, 1.042, 17.523], [4.36, 4.161, 23.602], [0.86, 9.41, 23.602], [9.612, 1.751, 21.592], [8.408, 6.238, 17.578], [2.713, 6.376, 14.714], [7.86, 9.408, 23.601], [5.255, 3.257, 16.782], [8.333, 4.353, 16.862], [6.059, 1.766, 19.389], [4.361, 9.409, 23.602], [2.603, 1.35, 19.386], [6.111, 9.726, 21.782], [6.108, 1.753, 21.592], [9.611, 9.726, 21.781], [5.687, 5.419, 17.166], [9.693, 2.272, 15.214], [1.434, 7.288, 16.481], [2.609, 8.259, 23.173], [4.357, 6.969, 23.54], [0.337, 7.589, 18.012], [9.611, 3.009, 23.174], [2.489, 0.809, 17.489], [4.361, 5.594, 22.072], [7.862, 4.16, 23.602], [7.863, 6.968, 23.542], [4.362, 1.719, 23.549], [4.377, 6.568, 16.063], [2.61, 4.478, 21.784], [0.557, 4.578, 14.199], [1.73, 3.096, 18.87], [9.611, 4.473, 21.78], [6.111, 3.009, 23.175], [9.611, 8.258, 23.173], [4.308, 5.412, 19.924], [0.86, 6.967, 23.546], [4.362, 0.347, 22.076], [2.604, 7.005, 21.588], [4.428, 0.592, 19.894], [0.861, 1.718, 23.548], [8.512, 9.738, 17.272], [7.536, 8.05, 17.541], [9.415, 10.413, 19.093], [2.612, 1.756, 21.594], [6.608, 1.07, 12.181], [9.658, 6.689, 19.43], [2.61, 3.011, 23.177], [5.103, 7.646, 14.378], [9.548, 1.408, 17.758], [2.526, 4.88, 19.161], [6.112, 4.477, 21.784], [6.111, 7.002, 21.59], [6.171, 5.645, 19.209], [8.017, 5.578, 19.999], [0.887, 5.673, 19.92], [4.35, 2.916, 18.606], [7.862, 0.344, 22.075], [0.86, 5.596, 22.072], [6.931, 3.549, 18.388], [4.577, 1.896, 15.464], [7.86, 1.718, 23.544], [0.862, 0.346, 22.075], [5.718, 8.437, 16.562], [7.863, 5.593, 22.073], [9.614, 7.002, 21.59], [6.11, 8.259, 23.172], [2.612, 9.73, 21.785], [4.271, 4.502, 15.332], [2.912, 10.415, 14.447], [9.112, 5.363, 11.174], [0.547, 7.86, 14.835], [8.729, 8.438, 19.335], [5.791, 2.331, 13.628], [10.171, 4.199, 17.269], [4.236, 10.451, 16.416], [1.054, 0.94, 12.914], [9.397, 6.705, 13.894], [0.758, 2.353, 16.902], [7.953, 0.958, 16.165], [3.117, 8.314, 16.377], [2.803, 8.346, 13.575], [0.845, 0.341, 19.841], [6.386, 10.203, 14.849], [3.311, 8.974, 10.582], [5.547, 6.649, 11.749]]}, "structure_after_r2SCAN": {"cell_angstrom": [10.5, 10.5, 29.0], "elements": "Si O Si O O O O O O Si O O O O Si Si O Si O Si O O O O Si O Si Si O O Si O O Si Si Si O O O Si O Si O O O Si Si Si Si O O O O O O O O O O O Si Si O O Si O O Si O O O O Hf O O O O O O O O O O O Hf Hf Hf O Hf O O O O O Hf Hf O O Hf O Hf O O O Hf O O O O Hf Hf O O Hf O O O O Hf Hf O O Hf Hf O O Hf O O Hf O O O Hf Hf O O O Hf O Hf O Hf O O O Li O O Gd O Gd O Gd Gd Gd O Gd O O Li O", "tags": "111010101100101011100001100001100000100110101101111001101110001000011100111121222112111212221112212122221211222122212111211211122111122112212222111111111111111111", "positions_angstrom": [[6.573, 8.07, 14.968], [9.9, 2.512, 12.701], [2.601, 0.943, 13.722], [9.895, 1.526, 6.326], [3.06, 4.174, 12.28], [2.95, 8.216, 5.604], [2.227, 2.118, 14.788], [3.954, 6.67, 9.028], [8.919, 4.269, 14.737], [10.044, 3.18, 14.214], [7.539, 0.433, 5.557], [5.524, 9.154, 5.529], [10.573, 6.295, 11.852], [8.316, 4.594, 7.969], [7.733, 10.241, 11.786], [4.426, 3.384, 8.852], [2.038, 2.441, 10.568], [6.986, 5.245, 8.717], [7.246, 2.569, 15.672], [0.412, 2.685, 6.869], [1.203, 8.597, 7.515], [1.874, 0.763, 8.493], [1.94, 2.366, 6.452], [6.407, 6.733, 8.222], [5.706, 8.189, 11.592], [10.326, 4.081, 6.304], [7.068, 9.426, 5.999], [8.041, 10.284, 8.598], [0.317, 2.795, 8.498], [5.498, 8.561, 9.99], [10.349, 1.026, 12.144], [9.375, 7.399, 7.549], [2.1, 6.208, 7.098], [9.219, 7.242, 5.932], [4.06, 9.236, 6.258], [2.875, 1.327, 7.303], [3.671, 1.706, 12.642], [3.12, 4.274, 8.523], [8.546, 5.795, 5.607], [6.716, 5.382, 11.839], [8.04, 7.392, 15.15], [1.636, 7.568, 6.325], [7.143, 8.75, 12.115], [5.764, 4.244, 8.498], [7.382, 5.217, 10.279], [3.327, 2.831, 11.443], [8.265, 1.59, 6.434], [5.136, 7.712, 8.674], [0.949, 7.089, 10.782], [4.542, 2.921, 10.397], [7.768, 10.234, 10.151], [0.289, 7.352, 5.399], [3.415, 0.221, 6.259], [6.06, 4.077, 12.445], [2.104, 7.944, 11.497], [9.588, 9.929, 8.263], [4.467, 8.92, 12.264], [8.04, 5.861, 12.57], [9.258, -0.145, 12.432], [7.849, 1.303, 8.013], [10.303, 8.498, 8.312], [2.657, 5.803, 8.573], [1.529, 6.001, 9.692], [7.112, 9.356, 7.631], [8.732, 4.411, 6.425], [4.313, 8.902, 7.81], [8.168, 8.371, 5.398], [1.03, 1.751, 9.514], [10.474, 1.047, 10.508], [10.5, 8.07, 9.85], [4.19, 2.051, 7.949], [7.878, 3.098, 5.933], [2.82, 4.049, 14.208], [6.551, 7.055, 18.831], [3.011, 5.27, 17.275], [8.072, 0.043, 19.75], [1.232, 3.517, 23.447], [6.388, 0.591, 17.403], [4.733, 3.517, 23.447], [1.233, 8.766, 23.448], [9.985, 1.108, 21.438], [8.654, 5.739, 17.463], [2.967, 5.936, 14.728], [8.233, 8.765, 23.447], [5.544, 2.793, 16.797], [8.58, 3.856, 16.808], [6.418, 1.204, 19.302], [4.734, 8.765, 23.447], [2.99, 0.778, 19.282], [6.484, 9.083, 21.628], [6.482, 1.11, 21.438], [9.984, 9.082, 21.627], [5.917, 4.927, 17.164], [9.945, 1.903, 15.202], [1.773, 6.824, 16.41], [2.983, 7.615, 23.018], [4.73, 6.325, 23.385], [0.654, 7.032, 17.919], [9.984, 2.366, 23.02], [2.762, 0.326, 17.381], [4.734, 4.95, 21.917], [8.236, 3.516, 23.448], [8.236, 6.324, 23.388], [4.735, 1.076, 23.394], [4.689, 6.091, 16.023], [2.983, 3.834, 21.629], [0.799, 4.248, 14.211], [2.073, 2.559, 18.861], [9.984, 3.83, 21.625], [6.484, 2.365, 23.021], [9.984, 7.614, 23.019], [4.656, 4.875, 19.811], [1.234, 6.324, 23.392], [4.735, -0.297, 21.922], [2.978, 6.361, 21.434], [4.801, 0.019, 19.746], [1.234, 1.075, 23.393], [8.857, 9.237, 17.181], [7.87, 7.567, 17.486], [9.765, 9.871, 18.983], [2.985, 1.113, 21.44], [6.908, 0.969, 12.336], [10.008, 6.115, 19.315], [2.984, 2.367, 23.022], [5.384, 7.136, 14.308], [9.782, 0.909, 17.703], [2.886, 4.336, 19.076], [6.485, 3.833, 21.63], [6.484, 6.358, 21.436], [6.515, 5.204, 19.167], [8.391, 4.988, 19.859], [1.238, 5.101, 19.792], [4.635, 2.359, 18.573], [8.235, -0.3, 21.92], [1.233, 4.952, 21.918], [7.223, 3.035, 18.302], [4.808, 1.506, 15.425], [8.234, 1.074, 23.39], [1.235, -0.297, 21.921], [6.0, 7.836, 16.535], [8.236, 4.95, 21.918], [9.987, 6.358, 21.436], [6.484, 7.615, 23.018], [2.985, 9.086, 21.63], [4.634, 4.054, 15.197], [3.091, 10.079, 14.388], [9.136, 5.461, 11.055], [0.892, 7.518, 14.792], [9.115, 7.889, 19.224], [6.01, 2.32, 13.667], [10.417, 3.754, 17.237], [4.536, 10.001, 16.343], [1.277, 0.613, 12.806], [9.683, 6.328, 13.911], [1.016, 1.857, 16.963], [8.235, 0.44, 15.993], [3.428, 7.853, 16.33], [2.954, 7.972, 13.586], [1.212, -0.227, 19.701], [6.608, 9.675, 14.854], [3.396, 9.057, 10.724], [5.632, 6.576, 11.631]]}, "run_times": ["melt and quench of 2 cells with the learned potential PET-MAD, 64 runs (162 atoms): 2,185 to 7,418 s each on 4 vCPUs (AMD EPYC, Intel Xeon).", "r²SCAN relaxation in VASP, 126 runs (162 atoms): 1,263 to 5,955 s each on 16 vCPUs (AMD EPYC, Intel Xeon).", "HSE06 single point in VASP, 4 runs (162 atoms): 1,555 to 2,656 s each on 16 vCPUs (AMD EPYC)."]}